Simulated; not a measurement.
{"formula": "WMo3Se4S4", "space_group": "P3m1", "property": "effective masses", "method": {"name": "r²SCAN+rVV10 without spin–orbit coupling or phonons, as the bare bands' conductivity masses, averaged over each edge's carriers at 300 K", "program": "The DFT code and BoltzTraP2 26.3.1", "known_error": "In our tests against HSE06 with spin–orbit coupling, r²SCAN's mean masses were 8% off for the electrons of 12 semiconductors and 13% off for the holes of nine, which were mostly too light."}, "notes": ["A carrier's mass is the harmonic mean over directions.", "The distance to the next band is the least at one k-point, among the states within 0.1 eV of the edge.", "A density-of-states mass gives the effective density of states at 300 K, and can lie under the conductivity mass where a band isn't parabolic.", "Spin–orbit coupling on its heavy atoms can change the masses markedly.", "Values are capped at 50 mₑ. A heavier mass is only rough, and the interpolation's noise can make it far too light."], "caution": "Some of these results are doubtful; see the notes after them.", "values": {"electron_mass_mₑ": 0.64, "electron_masses_by_direction_mₑ": {"in the ab plane": 0.43, "along c": "over 50"}, "electron_density_of_states_mass_mₑ": 1.2, "effective_density_of_conduction_states_at_300_K_per_cm3": 3.5e+19, "conduction_bottom_at": "K", "distance_to_the_next_conduction_band_eV": 0.32, "hole_mass_mₑ": 0.95, "hole_masses_by_direction_mₑ": {"in the ab plane": 0.68, "along c": 4.2}, "hole_density_of_states_mass_mₑ": 0.85, "effective_density_of_valence_states_at_300_K_per_cm3": 2e+19, "valence_top_at": "Γ", "distance_to_the_next_valence_band_eV": 0.07}, "structure": {"cell": {"a": 3.235, "c": 25.587}, "sites": [["W", "1a", 0, 0, 0], ["Mo", "1a", 0, 0, 0.4911], ["Mo", "1b", "1/3", "2/3", 0.2416], ["Mo", "1b", "1/3", "2/3", 0.7497], ["Se", "1a", 0, 0, 0.6839], ["Se", "1a", 0, 0, 0.8154], ["Se", "1b", "1/3", "2/3", 0.4254], ["Se", "1b", "1/3", "2/3", 0.5569], ["S", "1a", 0, 0, 0.1815], ["S", "1a", 0, 0, 0.3017], ["S", "1b", "1/3", "2/3", 0.0602], ["S", "1b", "1/3", "2/3", 0.9397]], "relaxed_in": "r²SCAN+rVV10", "starting_structure": "a calculated one from the Alexandria database"}, "ground_state": {"method": "r²SCAN+rVV10", "program": "dft", "energy_above_hull_meV_per_atom": 14, "magnetic_order": "none"}, "notes_on_the_results": {"notes": ["Electrons, whose edge lies at K: 0.43 mₑ in the ab plane and over 100000 along c, with a harmonic mean of 0.64. Their density-of-states mass, with all bands and valleys, is 1.24 mₑ. At the edge's own wavevector, the next band lies 0.32 eV higher. Among the states within 0.1 eV of the edge, that vertical distance is no smaller.", "With spin–orbit coupling the conduction bottom is at H, so the electrons' masses may differ from these.", "The remaining notes are on the crystal's structure and ground state.", "At its size, the gap in r²SCAN+rVV10 is typically 20 to 40% too narrow, by our tests, and can be under half the real one."]}, "run_times": {"this_property": ["r²SCAN+rVV10 single point with band energies, 5 runs (12 atoms, 144 k-points): from 10 s (bands at 42 k-points) to 43 s (bands at 320 k-points) on 16 vCPUs (AMD EPYC), summing to 2.0 min.", "r²SCAN+rVV10 single point with band energies (12 atoms, 144 k-points, bands at 6 k-points): 19 s on 4 vCPUs (AMD EPYC).", "BoltzTraP2, band interpolation and Boltzmann transport (12 atoms, 5 bands, 196 irreducible k-points): 27 s on 4 vCPUs (AMD EPYC).", "Together these used 35 vCPU-minutes."]}}